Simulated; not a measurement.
{"formula": "ErOF", "space_group": "R-3m", "property": "large polarons", "method": {"name": "r²SCAN, by Fröhlich's model and Feynman's solution of it, from the band masses, the Born charges and the vibrations at Γ", "program": "our DFT code", "known_error": "In our tests on six simple semiconductors and halides, the electrons' coupling lay within 20% of the value that follows from measurements in five (listed by Devreese, arXiv:cond-mat/0004497) and was half of it in CuCl (whose measured phonon we took from memory), and holes, edges of d or f bands and compounds of Pb, Bi or Po weren't tested; none of those tests used our PAW files with 4f in the core."}, "notes": ["With 4f held in the core, the band edges are those of the other electrons, and the real crystal may have a 4f level between them.", "Masses are in electron masses, at the polar phonons' energy from each band edge, and α is the Fröhlich coupling. The model leaves out short-range forces, which can trap a carrier whatever its α.", "Here k is in the reciprocal vectors of the cell that is given.", "The remaining notes are on the crystal's structure and ground state.", "Er is calculated as trivalent, with its 4f electrons held in the core, so their moment and levels are left out. Its PAW file is pslibrary's, regenerated with an added f projector that was set by agreement with VASP.", "The gap in r²SCAN is usually too narrow, but the 4f levels that are left out, above all Pr's and Tb's, can really lie inside a wide gap, and make the real one narrower still."], "caution": "Some of these results are doubtful; see the notes after them.", "values": {"electron_frohlich_coupling": 4.72, "electron_polaron_binding_meV": 313, "electron_polaron_mass_m_e": null, "hole_frohlich_coupling": 6.78, "hole_polaron_binding_meV": null, "hole_polaron_mass_m_e": null, "mean_longitudinal_polar_phonon_meV": 62}, "structure": {"cell": {"a": 3.745, "c": 18.623}, "sites": [["Er", "6c", 0, 0, 0.2416], ["O", "6c", 0, 0, 0.1212], ["F", "6c", 0, 0, 0.3695]], "relaxed_in": "r²SCAN", "starting_structure": "a calculated one from the Materials Project"}, "ground_state": {"method": "r²SCAN", "program": "our DFT code", "energy_above_hull_meV_per_atom": 0, "magnetic_order_without_4f_moments": "none"}, "notes_on_the_results": {"notes": ["ε∞ is 3.23 and ε₀ is 12.2, and 1/ε∞ − 1/ε₀, as a mean over directions, is 0.228. The longitudinal polar modes that screen most lie between 40 and 73 meV.", "Electrons, at a point near k = (0.34, 0.34, 0): the conductivity mass is 1.4, and α uses ⟨√m⟩² = 1.9. Summed over the polar modes, α is 4.72, and with a mean phonon of 62 meV the length √(ħ/2mω) is 5.7 Å. The polaron is bound by 313 meV, and its mass is 16. With the band's anisotropy, the coupling is taken to add to the polaron's mass as α = 6.67 would in a round band. By direction and band, the masses run from about 0.86 to 32 or more, so one mass stands for them only roughly. The polaron's mass counts as no value, since at so strong a coupling it rises steeply with any error in α, and the carrier may trap itself.", "Holes, at a point near k = (0.34, 0.32, 0.42): the conductivity mass is 2.8, and α uses ⟨√m⟩² = 3.9. Summed over the polar modes, α is 6.78, and with a mean phonon of 62 meV the length √(ħ/2mω) is 4.0 Å. The polaron is bound by 482 meV, and its mass is 210. With the band's anisotropy, the coupling is taken to add to the polaron's mass as α = 9.29 would in a round band. By direction and band, the masses run from about 1.8 to 65 or more, so one mass stands for them only roughly. The polaron's binding and mass count as no value, since so strongly coupled a carrier may well trap itself and hop, which a large polaron's model doesn't describe."]}, "run_times": {"this_property": ["Our DFT code, r²SCAN DFPT Γ-point phonons, permittivity and Born charges with their ground state (6 atoms, 108 k-points): 1.8 min on 4 vCPUs (Intel Xeon Platinum 8124M).", "Our DFT code, r²SCAN single point with band energies, 4 runs (6 atoms, 108 k-points): from 4 s (bands at 1 k-point) to 10 s (bands at 393 k-points) on 4 vCPUs (Intel Xeon), summing to 27 s.", "Together these used 8.8 vCPU-minutes."]}}